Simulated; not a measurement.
{"film": "amorphous In–Ga–Zn oxide (In:Ga:Zn = 1:3:2)", "defect": "a doubly ionised oxygen vacancy", "series": "Oxygen vacancies in whole cells of amorphous In–Ga–Zn oxides, from film to film", "method": "Plane-wave PAW DFT in our DFT code, at the one k-point (¼, ¼, ¼) and at the film's own fixed lattice. r²SCAN found the structures, with the middle of a smooth cutoff at 330 eV in the searches and then at 540 eV. HSE06, DD-PBE0 and HISS are single points at those structures, at 510 eV. DD-PBE0 has 1/ε∞ = 0.294 of exact exchange, by the film's calculated ε∞, and HISS is a double range-separated hybrid. An even number of electrons was relaxed without spin, and then tested for a lower magnetic state in r²SCAN, but not in the hybrids. \"HSE06, relaxed\" has each structure converged again in HSE06. The search alone was at the k-point (½, ½, ½). A site is named by the metals about its O in the perfect film. A vacancy's site is the O's place that is left over when all O are matched to those by the least movement. The vacancy was relaxed at every O, and again with each near O halfway into it. Further starts came from a learned potential, which relaxed nine hard shakes at every O, and annealed the 16 lowest sites for 16 ps at up to 900 K. The neutral vacancy was relaxed at every O and about the lowest ionised forms, with metals drawn together, but had no anneal of its own, which may raise the level. A neutral form counts only if it keeps its electrons, though one that gives them to the conduction band may lie lower. A minimum or a hop wasn't kept if its atoms that move over 0.5 Å (16 or more, for a neutral form) form a chain across the cell, and so join their own images. A glass can relax for good when it's disturbed. So at low or limiting minima the defect was undone and the film relaxed, and any gain of over 0.05 eV was added back there, and at each minimum that is nearer to that film than to the first. That test can miss a gain, so a low site may still owe some of its depth to one. It can also find a gain that a form hadn't taken, which puts that form too high. A vacancy's O was put back in its own place and in other holes, 24 of them for the lowest sites. A minimum's chain across the cell was counted from the first film. But once the search had ended, up to two refused minima of charge +2 were tested further, if they lay over 0.05 eV under the lowest and had no chain as counted from a film that had relaxed for good. Each was kept if it stayed that low after more tests for a gain, and also after allowing for its change against plain vacancies in a cell four times as large. A gain that those tests found was also added back at any kept minimum that is nearer to its film than to every earlier one. The table's energies are r²SCAN single points at 540 eV on the search's structures. An O's lowest minimum may also be one that the search for hops came upon, and the low sites were searched hardest. The cell's lowest were relaxed again at 540 eV. A linear fit of ours, of the hybrids' energies to interatomic distances, then picked any further minima of charge +2 that a hybrid might put under the lowest, and up to three of those were converged too. One was passed over if it lay in another relaxed film, or if its own or a neighbour's undoing showed a gain in r²SCAN, or by that fit one of over half its depth in a hybrid. No value is the fit's. A formation energy has the Fermi level at the same method's conduction edge, with the atoms at rest, counts O from ½O₂ and H from ½H₂, and has Kumagai and Oba's correction for a charge's images, as the mean over the cell's converged structures at that charge. The level is the Fermi level at which the lowest forms that were found at the two charges tie, wherever they lie in the cell. It's counted from that edge, so one in the gap is negative. Lengths, charges and harmonic wavenumbers are r²SCAN's. In, Ga and Zn count as bonded to O within 2.65, 2.35 and 2.5 Å, and to H within 2.45, 2.2 and 2.25. A bond to O is broken or made if it passes that by 0.15 Å on both sides.", "film's_making": "The film is modelled by 8 cubic, periodic and stoichiometric cells of 168 atoms, with no surface and no hydrogen of their own. A learned potential cooled each from a melt, at 10 K/ps from 1,900 to 700 K, at no pressure. r²SCAN relaxed the cells to zero pressure, though a cube keeps a shear stress of about 1 GPa, and aged them: it put a vacancy (neutral, and +2) or a proton at each O, or a hydride beside each metal atom, relaxed, undid that and relaxed again, and kept any form that was over 0.04 eV lower with no O–O or metal–metal bond. A wider search can still find lower ones. A sputtered or ALD film isn't made so, and its structure may differ.", "known_errors": "In six cells of different compositions, r²SCAN's search for the ionised vacancy went on with more starts at every O, about 65% more hops and a longer anneal at 1,000 K, which lowered the lowest site in two, by 0.05 and 0.15 eV (2 and 10% of the long-range barrier). None of those cells was of lowered density. A minimum that is nearer to several relaxed films than to the first takes the greatest of their gains, which may be too much. At the search's own sites every method takes r²SCAN's gain, which the lowest has in about a third of the cells. Some of a site's depth in a hybrid may be a gain of the film's that r²SCAN lacks. The remaining tests were of defects at single sites in such films. Forms in five compositions were relaxed again in cells eight times as large, in r²SCAN at the lower cutoff and with no new search. Some bare vacancies then gave their electrons to the band, and fell by 0.4 to 1.5 eV (30% of r²SCAN's gap or more), so the small cell can hold forms that a film wouldn't. They were all three neutral ones whose filled level lay within 0.3 eV of the conduction edge, three of 13 from there to 0.7, and seven of nine at +1 within 0.6, but none of 13 deeper forms. With electrons kept at the defect, 39 levels moved by 0.05 eV (root mean square; 4% of that gap), and 81 formation energies by 0.06, but 20 others, in which more than five atoms move over 0.5 Å, by 0.18 (15%). At the same structures, 16 r²SCAN levels differed in VASP by 0.04 eV, and 40 formation energies by 0.07 (root mean squares; 3 and 5% of the gap). From each method's conduction edge, 29 levels lay on average 0.57 eV higher in r²SCAN than in the RPA with G₀W₀'s edge, and 0.40 higher in HSE06 (19 and 14% of G₀W₀'s gap). DD-PBE0's and HISS's differed from the RPA's by 2 and 5% of it (root mean squares), though their gaps are 17% wider.", "lab_check": "We found no measured thermodynamic level or formation energy of this defect in an amorphous film, so those and their trends with composition are unchecked. In crystalline ZnO, each method makes the vacancy deep, with no stable +1 charge, as is observed. Its filled level's depth there was 32% (1.0 eV) less than its absorption peak's energy in HSE06, which misses our bar of 0.8 eV, and 9 to 11% less in DD-PBE0 and HISS. With no bar set, 53 neutral vacancies' filled levels in amorphous InGaZnO₄ were compared with the mean optical depths of states in two sorts of transistor, which were put down to vacancies only by comparison with DFT. On average HSE06's were 17 and 31% too shallow, DD-PBE0's 36 and 13% too deep, and HISS's within 15%. HSE06's gap of amorphous InGaZnO₄ is 21% under measured ones, and DD-PBE0's and HISS's are 8 to 9% over.", "cell": {"name": "cell 6", "atoms": "In12 Ga36 Zn24 O96", "side_Å": 12.77, "film's_density_g/cm³": 5.48, "defects_per_cm³": "5e+20"}, "table_in_r²SCAN": {"columns": "the O that was taken out and its metals; after a plain relaxation, the O whose place is vacant, the furthest move of an atom in Å and the energy; and the energy of the lowest minimum that was found with the first O's place vacant. Energies are in eV, over the table's lowest.", "rows": ["72 InGa2 72 0.7 2.51 2.51", "73 In2GaZn 150 1.9 0.64 1.50", "74 InGaZn2 74 1.2 3.17 3.09", "75 InGa2Zn 75 1.2 1.53 1.53", "76 Ga3Zn 82 1.4 0.13 0.33", "77 InGaZn 77 1.3 1.93 1.93", "78 Ga2Zn 78 0.7 2.56 2.27", "79 InGa2 79 1.0 1.09 1.09", "80 In2Ga2 80 1.3 2.79 2.76", "81 GaZn2 119 1.8 0.82 2.33", "82 InGa3 82 1.2 0.13 0.00", "83 Ga2Zn2 136 2.6 0.84 none", "84 Ga2Zn2 84 1.2 2.24 2.24", "85 In2Zn 85 0.6 2.12 1.74", "86 In2Zn2 86 0.6 2.41 2.31", "87 Ga2Zn2 87 1.1 2.27 2.27", "88 InGaZn 88 0.8 1.94 1.24", "89 Ga2Zn 89 1.2 2.45 2.45", "90 InGaZn 90 0.7 1.81 1.77", "91 In3Zn 91 0.3 2.78 2.78", "92 InGaZn 92 1.4 1.80 1.80", "93 In2Ga2 93 0.8 2.96 2.96", "94 InGaZn2 94 1.4 1.85 1.64", "95 InGa2 95 1.1 2.34 2.16", "96 InGa2 96 1.1 1.22 1.18", "97 Ga2Zn 97 1.0 2.64 2.64", "98 In2GaZn 98 1.1 2.35 2.35", "99 InGaZn 99 1.4 1.06 1.06", "100 InZn2 100 0.8 1.80 1.80", "101 Ga3 101 1.1 1.88 1.88", "102 InGa2 144 2.3 0.40 2.54", "103 In2Zn 103 1.2 2.12 2.00", "104 Ga2Zn2 104 0.7 2.83 2.09", "105 Ga2Zn 111 2.1 1.55 none", "106 Ga2Zn 106 1.2 3.64 3.62", "107 InGaZn2 107 1.2 1.37 0.40", "108 Ga2Zn 108 1.2 1.48 0.72", "109 In3Zn 109 0.8 1.36 1.21", "110 InGaZn 110 0.7 1.52 1.40", "111 Ga2Zn 111 1.1 1.55 1.07", "112 GaZn3 119 2.2 1.35 2.69", "113 InGa2Zn 140 1.9 1.06 1.48", "114 Ga3 114 1.3 1.90 1.77", "115 InGa2 115 1.0 1.59 1.59", "116 InGaZn2 116 0.8 0.84 0.84", "117 InGaZn2 150 1.7 0.48 1.83", "118 Ga2Zn 118 0.8 2.41 2.40", "119 Ga2Zn 119 0.9 0.82 0.79", "120 InGaZn2 120 0.7 1.42 1.21", "121 Ga2Zn 121 1.0 1.20 1.06", "122 Ga2Zn2 122 1.3 1.38 1.22", "123 InGa2 123 1.1 1.75 1.75", "124 Ga2Zn 124 1.3 1.88 0.98", "125 Ga2Zn2 125 1.1 3.50 3.50", "126 Ga3 126 0.5 3.52 3.52", "127 InGaZn2 127 1.8 1.67 1.58", "128 Ga2Zn 82 2.1 0.03 1.56", "129 InGaZn2 129 0.6 2.58 2.32", "130 Ga2Zn 130 1.0 2.77 2.77", "131 In2Zn2 131 1.0 1.44 1.42", "132 InGaZn2 132 1.2 2.42 2.42", "133 Ga3 133 1.2 1.63 1.63", "134 Ga2Zn 134 1.3 2.99 2.74", "135 Ga2Zn 135 1.2 0.93 0.91", "136 InGa2Zn 136 0.7 0.84 0.65", "137 InGaZn 137 0.9 2.69 2.69", "138 InGaZn 138 0.9 2.12 1.89", "139 In2Ga 139 0.9 1.95 1.22", "140 Ga3 140 0.7 1.06 0.86", "141 GaZn3 141 0.9 1.17 1.17", "142 Ga2Zn 142 1.6 3.88 2.73", "143 Ga2Zn 143 0.6 3.45 1.53", "144 Ga2Zn 144 0.4 0.40 0.40", "145 GaZn2 145 0.8 1.64 1.57", "146 InGaZn 146 0.6 2.54 2.42", "147 Ga3 147 1.5 3.21 3.21", "148 In2Ga2 82 2.9 0.13 none", "149 InGa2 149 0.6 2.53 2.51", "150 Ga3 150 1.0 0.64 0.48", "151 InGa2 151 0.9 1.38 0.86", "152 InGaZn2 152 0.8 2.76 2.47", "153 InGa2 153 1.6 2.06 2.05", "154 Ga2Zn2 141 1.8 1.52 1.82", "155 InGaZn 155 0.9 2.02 2.02", "156 GaZn2 156 1.2 1.07 1.07", "157 Ga2Zn 157 1.2 1.44 1.44", "158 Ga2Zn 158 1.1 1.88 1.88", "159 Ga3 159 0.8 2.97 2.73", "160 InGa2 160 0.7 2.44 2.07", "161 GaZn3 82 2.1 0.13 0.86", "162 In2Ga 162 0.9 1.62 1.31", "163 GaZn2 163 1.1 1.57 1.57", "164 InGaZn2 164 0.6 2.27 1.97", "165 InGaZn2 165 0.8 1.93 1.34", "166 Ga2Zn 166 0.9 3.49 2.39", "167 GaZn3 167 0.9 2.26 2.03"], "after_a_plain_relaxation": {"mean_eV": 1.84, "standard_deviation_eV": 0.88, "mean_by_metals_eV": {"InGa2Zn": "1.14 at 3 sites", "GaZn3": "1.23 at 4 sites", "GaZn2": "1.27 at 4 sites", "InGa2": "1.75 at 11 sites", "InGaZn2": "1.90 at 12 sites", "InGaZn": "1.94 at 10 sites", "In2Ga2": "1.96 at 3 sites", "Ga2Zn": "2.07 at 21 sites", "Ga2Zn2": "2.08 at 7 sites", "Ga3": "2.10 at 8 sites"}}}, "cell's_gap_eV": {"r²SCAN": 1.71, "HSE06": 2.84, "DD-PBE0": 3.98, "HISS": 3.83, "HSE06, relaxed": 2.96}, "lowest_at_charge_+2": [{"site": "O 82 (InGa3)", "its_metals_in_the_perfect_film_(and_how_many_O_each_has)": "Ga at 1.89 Å (5 O), Ga at 1.91 Å (5 O), In at 2.12 Å (6 O), Ga at 2.21 Å (5 O)", "film's_change": {"furthest_move": "O by 1.21 Å", "move_over_0.5_Å": "7 O, 2 Zn and 1 Ga", "bonds_broken": "2 Ga–O and 4 Zn–O", "bonds_made": "2 Ga–O and 3 Zn–O"}, "atoms_within_3.5_Å_xyz": "O 1.13 0.92 0.00; Ga -0.51 1.47 0.86; O 0.13 -0.08 2.09; Ga 1.66 -0.80 1.20; In -1.70 -0.81 -1.18; O -2.08 0.87 0.02; Ga 1.32 0.54 -1.81; O -0.38 0.21 -2.46; O 1.15 -2.31 0.31; O 2.47 -0.85 -1.62; O -2.11 -2.26 0.33; O -0.44 3.14 -0.30; O -0.75 -2.70 -1.93; Ga -1.01 -0.97 3.20", "formation_energy_eV": {"r²SCAN": 2.46, "HSE06": 2.72, "DD-PBE0": 3.73, "HISS": 3.67, "HSE06, relaxed": 2.83}}, {"site": "O 82 (InGa3)", "its_metals_in_the_perfect_film_(and_how_many_O_each_has)": "Ga at 1.89 Å (5 O), Ga at 1.91 Å (5 O), In at 2.12 Å (6 O), Ga at 2.21 Å (5 O)", "film's_change": {"furthest_move": "O by 1.19 Å", "move_over_0.5_Å": "7 O, 2 Zn and 1 Ga", "bonds_broken": "2 Ga–O and 3 Zn–O", "bonds_made": "1 Ga–O and 1 Zn–O"}, "atoms_within_3.5_Å_xyz": "O 1.12 0.94 0.00; Ga -0.52 1.48 0.85; O 0.13 -0.08 2.08; Ga 1.66 -0.81 1.22; In -1.72 -0.79 -1.19; O -2.09 0.88 0.02; Ga 1.32 0.55 -1.80; O -0.38 0.22 -2.46; O 1.15 -2.31 0.31; O 2.47 -0.84 -1.61; O -2.13 -2.24 0.31; O -0.46 3.15 -0.31; O -0.78 -2.68 -1.95; Ga -1.00 -0.97 3.20", "formation_energy_eV": {"r²SCAN": 2.49, "HSE06": 2.78, "DD-PBE0": 3.79, "HISS": 3.76, "HSE06, relaxed": 2.83}, "notes": ["Converging it again in HSE06 moved an atom by 0.6 Å, to the same structure as another site, so the two count once in relaxed HSE06."]}], "lowest_at_charge_0,_from_216_starts": [{"site": "O 103 (In2Zn)", "trapped_electrons": {"in_a_bond_whose_level_is_mixed_with_r²SCAN's_highest_valence_state,_or_lies_under_it": "In with 4 O (and gains 0.48 e), In with 4 O (and gains 0.66 e)", "closest_of_those_metals": "In–In at 2.88 Å, against 3.61 in the perfect film"}, "film's_change": {"furthest_move": "Zn by 0.97 Å", "move_over_0.5_Å": "2 Zn and 1 Ga", "bonds_broken": "1 Ga–O and 1 Zn–O", "bonds_made": "1 Ga–O and 1 Zn–O"}, "atoms_within_3.5_Å_xyz": "In 0.20 -0.25 1.52; In -0.54 1.57 -0.58; Zn 0.20 -1.67 -1.85; O 0.21 0.09 -2.57; O 0.66 -2.32 1.31; O -1.14 -2.62 -0.91; O 0.88 2.76 -1.55; O -1.51 -0.85 2.87; O 1.94 2.49 1.23; O -0.91 3.28 0.76", "formation_energy_eV": {"r²SCAN": 2.73, "HSE06": 2.53, "DD-PBE0": 2.6, "HISS": 2.88, "HSE06, relaxed": 2.54}}, {"site": "O 103 (In2Zn)", "trapped_electrons": {"of_the_highest_filled_level": "In with 4 O has 15% (and gains 0.64 e), In with 4 O has 13% (and gains 0.51 e)", "closest_of_those_metals": "In–In at 2.91 Å, against 3.61 in the perfect film"}, "film's_change": {"furthest_move": "Zn by 0.99 Å", "move_over_0.5_Å": "1 Zn", "bonds_broken": "2 Zn–O", "bonds_made": "1 Zn–O"}, "atoms_within_3.5_Å_xyz": "In 0.20 -0.24 1.54; In -0.53 1.58 -0.61; Zn 0.18 -1.59 -1.79; O 0.19 0.10 -2.63; O 0.67 -2.30 1.31; O -1.13 -2.62 -0.90; O 0.87 2.78 -1.59; O -1.52 -0.85 2.86; O 1.94 2.49 1.20; O -0.91 3.29 0.74", "formation_energy_eV": {"r²SCAN": 2.82, "HSE06": 2.61, "DD-PBE0": 2.68, "HISS": 2.95, "HSE06, relaxed": 2.63}}], "level_(+2/0)_from_the_conduction_edge_eV": {"r²SCAN": 0.14, "HSE06": -0.09, "DD-PBE0": -0.56, "HISS": -0.4, "HSE06, relaxed": -0.15}, "methods_agree_on_its_sign": false, "notes": ["The defect was undone at 48 minima of charge +2, and gains of up to 0.11 eV were added back at 15 of all 584."], "run_times": ["rough r²SCAN relaxations of a search, in our DFT code, 121 runs (167 atoms): 108 to 2,130 s each on 4 vCPUs (AMD EPYC, Intel Xeon).", "relaxations with a learned potential, and not DFT, 2 runs (167 atoms): 76 to 81 s each on one shared H100.", "anneals by molecular dynamics, and relaxations with a learned potential, and not DFT, 2 runs (167 atoms): 196 to 246 s each on one shared H100.", "r²SCAN single points at the search's sites, with the search for lower states, in our DFT code, 7 runs (167 atoms): 1,746 to 10,092 s each on 8 vCPUs (AMD EPYC, Intel Xeon).", "r²SCAN relaxation and single point, in our DFT code, 10 runs (167 to 168 atoms): 147 to 726 s each on 8 vCPUs (AMD EPYC, Intel Xeon).", "single points in HSE06, DD-PBE0, HISS, with the search for lower states, in our DFT code, 13 runs (167 atoms): 40 to 53 s each on one H100.", "HSE06 relaxation and single point, in our DFT code, 9 runs (167 atoms): 22 to 25 s each on one H100.", "single points in HSE06, DD-PBE0, HISS, with the search for lower states, in our DFT code (168 atoms): 40 s on one H200.", "HSE06 relaxation and single point, in our DFT code (168 atoms): 32 s on one H200.", "rough r²SCAN relaxations of a search, in our DFT code (168 atoms): 54 s on 8 vCPUs (AMD EPYC).", "single points in r²SCAN, HSE06, DD-PBE0, HISS, with the search for lower states, in our DFT code (168 atoms): 119 s on one H200.", "single points in HSE06, with the search for lower states, in our DFT code (168 atoms): 43 s on one H200.", "the whole cell's rough r²SCAN force constants, by finite differences, in our DFT code, 11 runs (167 atoms): 125 to 169 s each on one H100.", "r²SCAN saddle search and single point, in our DFT code, 4 runs (167 atoms): 180 to 946 s each on 8 vCPUs (AMD EPYC, Intel Xeon).", "HSE06 saddle search and single point, in our DFT code, 4 runs (167 atoms): 30 to 36 s each on one H100.", "the whole cell's rough r²SCAN force constants, by finite differences, in our DFT code (167 atoms): 5,772 s on 4 vCPUs (AMD EPYC).", "the molecule O₂ in each method, in our DFT code (2 atoms): 68 s on one H200."]}